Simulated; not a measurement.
{"formula": "SrAmTiO4", "space_group": "I4mm", "property": "effective masses", "method": {"name": "r²SCAN+U without spin–orbit coupling or phonons, as the bare bands' conductivity masses, averaged over each edge's carriers at 300 K", "program": "The DFT code and BoltzTraP2 26.3.1"}, "notes": ["A carrier's mass is the harmonic mean over directions.", "The distance to the next band is the least at one k-point, among the states within 0.1 eV of the edge.", "The masses are averaged over magnetic domains.", "The moments are held in their order, which a real crystal may have lost at 300 K. Another order, even of nearly the same energy, can halve or double a heavy mass.", "Values are capped at 50 mₑ. A heavier mass is only rough, and the interpolation's noise can make it far too light.", "These masses can depend strongly on the U, and with the same U two codes differed by a quarter in one of our tests. Real carriers in such a crystal may hop as small polarons, which are left out.", "In reality an actinide's 5f bands are much changed by spin–orbit coupling and by correlation, which are left out, so the figures for any edge that is made of them are only a rough guide.", "The remaining notes are on the crystal's structure and ground state.", "Nearly all the compounds of Am from which the hull is built are copies of like elements' compounds, so a missing competing phase is likelier than usual.", "A partly filled 5f shell has several states in r²SCAN, and a calculation can end in one that is up to 0.1 eV per atom above the lowest, with another gap and another ranking of the magnetic orders. In our tests against measurement, r²SCAN bound trivalent americium too weakly, by about 0.8 eV for each Am atom, and tetravalent by 0.4. So it can make americium divalent where it really isn't.", "The ground state's moments on americium are the spins alone, without the orbital moments that spin–orbit coupling brings. In trivalent americium, the usual kind, the orbital moment cancels the spin, so americium may really have no moment.", "r²SCAN puts the filled 5f levels of americium too high and the empty ones too low, so the real gap may be much wider than r²SCAN's, as it was by 1.5 to 2 eV in our tests of three dioxides.", "With spin–orbit coupling a gap in r²SCAN+U is usually too narrow, so it needn't be nearer the real one than the gap without.", "r²SCAN+U can choose the wrong magnetic order, or give one to a crystal that really has none."], "caution": "Some of these results are doubtful; see the notes after them.", "values": {"electron_mass_mₑ": 2.0, "electron_masses_by_direction_mₑ": {"in the ab plane": 1.3, "along c": "over 50"}, "electron_density_of_states_mass_mₑ": 3.4, "effective_density_of_conduction_states_at_300_K_per_cm3": 1.6e+20, "distance_to_the_next_conduction_band_of_its_spin_eV": 0.25, "hole_mass_mₑ": 30, "hole_masses_by_direction_mₑ": {"in the ab plane": 25, "along c": "over 50"}, "hole_density_of_states_mass_mₑ": 15, "effective_density_of_valence_states_at_300_K_per_cm3": 1.4e+21, "distance_to_the_next_valence_band_of_its_spin_eV": 0.0}, "structure": {"cell": {"a": 3.901, "c": 12.436}, "sites": [["Sr", "2a", 0, 0, 0], ["Am", "2a", 0, 0, 0.2885], ["Ti", "2a", 0, 0, 0.6462], ["O", "2a", 0, 0, 0.4852], ["O", "2a", 0, 0, 0.8069], ["O", "4b", 0, 0.5, 0.1489]], "relaxed_in": "r²SCAN+U (U = 1.4 eV on Ti)", "starting_structure": "a guess, made by putting other elements into another crystal's structure, with its cell estimated from like compounds, by learned potentials and a fit to DFT's volumes"}, "ground_state": {"method": "r²SCAN+U", "program": "dft", "energy_above_hull_meV_per_atom": 9, "magnetic_order": "antiferromagnetic"}, "notes_on_the_results": {"notes": ["Spin–orbit coupling, which is left out, takes much of r²SCAN+U's gap, so the real masses may be far from these, and even several times lighter.", "Electrons: 1.33 mₑ in the ab plane and 97 along c, with a harmonic mean of 1.99. Their density-of-states mass, with all bands and valleys, is 3.38 mₑ. At the edge's own wavevector, the next band of its spin lies 0.34 eV higher. Among the states within 0.1 eV of the edge, that vertical distance falls to about 0.25 eV.", "Holes: 24.6 mₑ in the ab plane and 51 along c, with a harmonic mean of 29.8. Their density-of-states mass, with all bands and valleys, is 14.8 mₑ. At the edge's own wavevector, the next band of its spin lies 0.05 eV lower. Among the states within 0.1 eV of the edge, that vertical distance falls to zero.", "HSE06 puts a band edge in another valley, so the masses may differ from these.", "The gap of these bands, 0.20 eV, is well under HSE06's, 0.75, so their edges may be other states than the real ones, or have other shapes.", "The magnetic cell is twice as large as the crystal's primitive cell. That folds the bands, so the next band can be the same one, brought from another wavevector."], "on_the_method": {"known_error": "We have no test on magnets or on bands as narrow as its holes', whose masses depend strongly on the functional and the U, and whose real carriers often hop as small polarons."}}, "run_times": {"this_property": ["r²SCAN+U single point with band energies, 5 runs (14 atoms, 512 k-points, spin-polarised): from 2.0 min (bands at 62 k-points) to 6.8 min (bands at 320 k-points) on 16 vCPUs, summing to 26 min.", "BoltzTraP2, band interpolation and Boltzmann transport (14 atoms, 20 bands, 451 irreducible k-points): 7 s on 4 vCPUs (AMD EPYC).", "Together these used 6.9 vCPU-hours."]}}